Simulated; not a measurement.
{"formula": "KAgPuBr5", "space_group": "C2/c", "property": "orbital make-up of the electronic states", "method": {"name": "r²SCAN+U (U = 1 eV on Pu), with Löwdin's projections of the states", "program": "dft", "known_error": "We haven't tested it with a U on an f shell, and without a U another choice of orbitals often changes a share by 10 to 60% of itself, and typically moves a centre by 0.1 eV, or by 0.3 for an early metal's d and 0.7 for a metal's p."}, "notes": ["The DFT code projects the states on free atoms' orbitals, made orthogonal by Löwdin's method, and our own script averages over energy, so counts and shares are approximate.", "A shell's centre is the mean energy of the middle 80% of its filled states, over all its element's atoms, and its marks are the means around their 10% and 90% points. Its count includes its share of the bonds, so a formally empty shell has one too.", "Energies are from the valence-band top, and states are counted down to −12 eV, or −17 for K 3p, Pu 6d and Br 4p. A shell may have gaps between its marks, so its centre is a mean and needn't be a level. Weight in a distant band can pull a mark far out, and the centre too.", "The U lowers the filled states of the shell that it acts on and raises the empty ones, so these figures depend on its size.", "In reality the 5f states of Pu are much changed by spin–orbit coupling and by correlation, which are left out, so their figures are only a rough guide.", "The shares of the highest filled and the lowest empty state are means over any states that are degenerate with them. Those within 0.3 eV can differ, since a flatter band nearby can outweigh that state.", "The rest of the states lies in shells that aren't named, such as most elements' outer s, or in no orbital, as between the atoms. Most metals' empty p shells aren't projected on, so their neighbours' counts and shares take in part of that weight.", "The d shell of Pu is wide enough to take in part of the neighbours' states, so its weight in the filled states can be too high.", "These states are calculated without spin–orbit coupling, which would split Br 4p.", "The remaining notes are on the crystal's structure and ground state.", "With spin–orbit coupling a gap in r²SCAN+U is usually too narrow, so it needn't be nearer the real one than the gap without.", "r²SCAN+U can choose the wrong magnetic order, or give one to a crystal that really has none."], "caution": "The crystal's structure or ground state is in some doubt; see the notes after the results.", "structure": {"cell": {"a": 9.298, "b": 12.724, "c": 10.664, "beta": 112.11}, "sites": [["K", "4e", 0, 0.3618, 0.25], ["Ag", "4e", 0, 0.6872, 0.25], ["Pu", "4a", 0, 0, 0], ["Br", "4e", 0, 0.0939, 0.25], ["Br", "8f", 0.1313, 0.1992, 0.6115], ["Br", "8f", 0.1867, 0.4367, 0.9536]], "relaxed_in": "r²SCAN+U (U = 1 eV on Pu)", "starting_structure": "a calculated one from the Alexandria database"}, "values": {"filled_shells": {"K 3p": {"electrons_per_atom": 6.0, "centre_eV": -12.99, "lower_mark_eV": -13.1, "upper_mark_eV": -12.9}, "Ag 4d": {"electrons_per_atom": 9.9, "centre_eV": -2.07, "lower_mark_eV": -3.3, "upper_mark_eV": -0.7}, "Pu 6d": {"electrons_per_atom": 1.8, "centre_eV": null, "lower_mark_eV": null, "upper_mark_eV": -1.5}, "Pu 5f": {"electrons_per_atom": 5.3, "centre_eV": -0.69, "lower_mark_eV": -2.0, "upper_mark_eV": -0.1}, "Br 4p": {"electrons_per_atom": 5.4, "centre_eV": -2.17, "lower_mark_eV": -3.4, "upper_mark_eV": -0.8}}, "shares_within_0.3_eV_of_the_valence_band_top_percent": {"Pu 5f": 83, "Br 4p": 13, "Ag 4d": 3, "the rest": 1}, "shares_within_0.3_eV_of_the_conduction_band_bottom_percent": {"Pu 5f": 91, "Br 4p": 6, "the rest": 2}, "shares_of_the_highest_filled_state_percent": {"Pu 5f": 72, "Br 4p": 23, "Ag 4d": 4, "the rest": 1}, "shares_of_the_lowest_empty_state_percent": {"Pu 5f": 94, "Br 4p": 4, "the rest": 1}, "other_spins_edge_below_the_valence_band_top_eV": 0.39, "other_spins_edge_above_the_conduction_band_bottom_eV": 1.7, "top_and_bottom_have_opposite_spins": false}, "ground_state": {"method": "r²SCAN+U", "program": "dft", "energy_above_hull_meV_per_atom": 40, "magnetic_order": "ferromagnetic", "kind_of_order_is_decided_in_this_method": false}, "notes_on_the_results": {"notes": ["Part of Pu 6d lies far down, among the s bands, which pull its lower mark down to −14.4 eV, and can pull its centre too, which comes out at −4.75 eV, so neither is given as a value.", "The highest energy at which K 3p holds most of the states is −12.88 eV, and the next band begins 8.85 eV above that.", "The remaining notes are on the crystal's structure and ground state.", "The ground state's moments on plutonium are the spins alone, without the orbital moments that spin–orbit coupling brings. The real moments on plutonium, and their order, may be quite different, or they may vanish.", "The magnetic order is undecided, since the lowest states are too close to rank with confidence.", "The electrons with a U may settle in several states, and this is the lowest that a search found in this cell."]}, "run_times": {"this_property": ["r²SCAN+U single point with density of states (16 atoms, 48 k-points, 384-point k-mesh for the density of states, spin-polarised): 62 s on 16 vCPUs (AMD EPYC)."]}}